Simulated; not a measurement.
{"formula": "Sr2InSbO6", "space_group": "C2/m", "property": "Bader charges", "method": {"name": "r²SCAN, with Bader's analysis of the density", "program": "our DFT code", "known_error": "In our tests on over 100 crystals, our DFT code's and VASP's mean charges of an element differed by 0.01 e in the median, and by about 0.3 e at most, in perchlorates, where our DFT code's match a calculation with all the electrons."}, "notes": ["A Bader charge is not an oxidation state: in a salt it's usually smaller, and in an alloy it also counts how the atoms share the space.", "Our own script averages the atoms' charges, and gives any maximum of the density on a bond between two like atoms of a non-metal or metalloid to those atoms.", "The values leave out spin–orbit coupling.", "The remaining notes are on the crystal's structure and ground state.", "The gap in r²SCAN is typically 20 to 30% too narrow, by our tests."], "values": {"mean_charges_e": {"Sr": 1.63, "In": 2.01, "Sb": 3.07, "O": -1.39}, "mean_basin_volumes_Å3": {"Sr": 16.3, "In": 11.0, "Sb": 8.7, "O": 13.6}}, "structure": {"cell": {"a": 9.905, "b": 5.73, "c": 5.787, "beta": 125.36}, "sites": [["Sr", "4i", 0.249, 0, 0.741], ["In", "2a", 0, 0, 0], ["Sb", "2d", 0, 0.5, 0.5], ["O", "4i", 0.2608, 0, 0.1845], ["O", "8j", 0.0422, 0.258, 0.3039]], "relaxed_in": "r²SCAN", "starting_structure": "a calculated one from the Alexandria database"}, "ground_state": {"method": "r²SCAN", "program": "our DFT code", "energy_above_hull_meV_per_atom": 0, "magnetic_order": "none"}, "run_times": {"this_property": ["Our DFT code, r²SCAN single point with Bader charges (10 atoms, 300 k-points): 16 s on 4 vCPUs (AMD EPYC)."]}}